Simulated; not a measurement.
{"formula": "BeCdSn2As4", "space_group": "I-4", "property": "piezoelectric response", "method": {"name": "r²SCAN+rVV10, from the Berry phases and stresses of strained cells, the Born charges and the vibrations at Γ, at 0 K, with the response to a field in r²SCAN", "program": "dft", "known_error": "In our tests of r²SCAN on three crystals like wurtzite, d₃₃ was 2 to 20% from the measured one, and a soft crystal's coefficients, or those whose electrons' and atoms' parts largely cancel, can be much further off."}, "notes": ["The coefficients are the independent ones of one domain, in Voigt's notation, with x along a and y in the plane of a and b. e is for a held strain, and d for a free crystal.", "The values leave out spin–orbit coupling.", "The remaining notes are on the crystal's structure and ground state.", "With spin–orbit coupling a gap in r²SCAN+rVV10 is usually too narrow, so it needn't be nearer the real one than the gap without."], "caution": "Some of these results are doubtful; see the notes after them.", "values": {"largest_longitudinal_e_C_per_m2": 0.04, "largest_longitudinal_d_pC_per_N": 0.5, "largest_shear_d_pC_per_N": 1.9, "size_of_hydrostatic_d_pC_per_N": 0.0, "largest_longitudinal_g_mV_m_per_N": 4.0, "largest_thickness_coupling_k2_percent": 0.0, "largest_shear_thickness_coupling_k2_percent": 0.0, "largest_clamped_film_e31f_C_per_m2": 0.06, "largest_harvesting_figure_GPa": 0.0, "e_C_per_m2": {"e14": 0.01, "e15": 0.02, "e31": 0.03, "e36": 0.05}, "d_pC_per_N": {"d14": 0.1, "d15": 0.4, "d31": 0.8, "d36": 1.2}, "elastic_constants_GPa": {"C11": 92.6, "C12": 48.7, "C13": 48.4, "C33": 97.8, "C44": 44.1, "C66": 44.7, "C16": -0.2}}, "structure": {"cell": {"a": 5.817, "c": 11.733}, "sites": [["Be", "2a", 0, 0, 0], ["Cd", "2c", 0, 0.5, 0.25], ["Sn", "2b", 0, 0, 0.5], ["Sn", "2d", 0, 0.5, 0.75], ["As", "8g", 0.2238, 0.2248, 0.8854]], "relaxed_in": "r²SCAN+rVV10", "starting_structure": "a calculated one from the Open Quantum Materials Database"}, "ground_state": {"method": "r²SCAN+rVV10", "program": "dft", "energy_above_hull_meV_per_atom": 22, "magnetic_order": "none"}, "notes_on_the_results": {"notes": ["The longitudinal e is largest in size along (x, y, z) = (−0.29, 0.76, 0.58), at −0.04 C/m². Of that, −0.53 comes from the electrons with the atoms held, and +0.49 from the atoms' shifts.", "A plate's most nearly longitudinal thickness vibration has a coupling k² of under 0.1%, however the plate is cut. A shear thickness vibration's k² is under 0.1% in any cut.", "In a film that its substrate holds in the plane, the transverse coefficient e₃₁,f, which is the charge on its faces for a stretch in the plane, is up to 0.06 C/m² in size, with the film's normal along c. With that normal, e₃₁,f is −0.06 C/m² for a stretch along (x, y, z) = (−0.48, 0.88, 0.00), against +0.06 for one across that. Of the −0.06, −0.59 comes from the electrons with the atoms held, and +0.53 from the atoms' shifts. The harvesting figure e₃₁,f²/ε is under 0.1 GPa.", "In size, the largest longitudinal d is 0.5 pC/N, along (x, y, z) = (−0.22, 0.79, 0.58). The largest voltage coefficient g of a plate with electrodes on its faces, which is d over the free crystal's permittivity, both along its normal, is 4.0 mV m/N, along (x, y, z) = (−0.22, 0.79, 0.58). The largest shear coefficient of any cut is 1.9 pC/N in size, with the field along c, and the shear in the plane normal to the field. The crystal isn't polar, so an equal pressure on all sides gives no polarisation.", "No total e here reaches 0.1 C/m², and two programs' values can differ by 0.02 C/m², so e and the figures that follow from it are rough.", "The remaining notes are on the crystal's structure and ground state.", "In r²SCAN+rVV10, a gap as narrow as this crystal's is often half the real one, or less."]}, "run_times": {"this_property": ["r²SCAN+rVV10 finite-difference Γ-point phonons with their ground state (8 atoms, 200 k-points): 2.3 min on 16 vCPUs (AMD EPYC).", "r²SCAN DFPT permittivity and Born charges with their ground state (8 atoms, 200 k-points, further k-points of its own for the field's response): 1.8 min on 16 vCPUs (AMD EPYC).", "r²SCAN+rVV10 single point with Berry-phase polarisation, 5 runs (8 atoms, 8×8×8 k-mesh): 40 to 77 s each on 16 vCPUs (AMD EPYC), summing to 5.0 min.", "Together these used 2.4 vCPU-hours."]}}